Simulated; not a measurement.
{"formula": "La6Au5Sn", "space_group": "Cmmm", "property": "electric field gradients and quadrupole couplings", "method": {"name": "r²SCAN", "program": "dft", "known_error": "These runs use's own PAW data, which differ from the ground state's."}, "notes": ["The gradients are for atoms at rest. Vzz is the tensor's principal value of largest size. A coupling is the size of eQVzz/h, for the isotope's tabulated quadrupole moment Q (Stone, IAEA, INDC(NDS)-0833, 2021). A site's number counts its element's sites in the structure's order.", "Spin–orbit coupling is left out, which can move the gradients at and beside Au and Sn. In our tests it moved some heavy elements' by next to nothing, and Bi's in Bi₂Se₃ by over half."], "caution": "Some of these results are doubtful; see the notes after them.", "values": {"sites": {"La1": {"Vzz_1e21_V_per_m2": 0.95, "asymmetry": 0.39, "isotope": "139La", "quadrupole_coupling_size_MHz": 4.74, "highest_NQR_line_MHz": 1.0}, "La2": {"Vzz_1e21_V_per_m2": -3.2, "asymmetry": 0.25, "isotope": "139La", "quadrupole_coupling_size_MHz": 15.9, "highest_NQR_line_MHz": 3.39}, "Au1": {"Vzz_1e21_V_per_m2": -12.1, "asymmetry": 0.26, "Vzz_axis": "along b", "isotope": "197Au", "quadrupole_coupling_size_MHz": 160, "highest_NQR_line_MHz": 80.9}, "Au2": {"Vzz_1e21_V_per_m2": -4.25, "asymmetry": 0.17, "Vzz_axis": "along a", "isotope": "197Au", "quadrupole_coupling_size_MHz": 56.2, "highest_NQR_line_MHz": 28.3}, "Au3": {"Vzz_1e21_V_per_m2": -2.82, "asymmetry": 0.89, "Vzz_axis": "along c", "isotope": "197Au", "quadrupole_coupling_size_MHz": 37.2, "highest_NQR_line_MHz": 20.9}, "Sn": {"Vzz_1e21_V_per_m2": -4.17, "asymmetry": 0.39}}}, "structure": {"cell": {"a": 5.336, "b": 16.141, "c": 7.662}, "sites": [["La", "4k", 0, 0, 0.239], ["La", "8n", 0, 0.3287, 0.2495], ["Au", "2b", 0.5, 0, 0], ["Au", "4i", 0, 0.167, 0], ["Au", "4j", 0, 0.1591, 0.5], ["Sn", "2c", 0.5, 0, 0.5]], "relaxed_in": "r²SCAN", "starting_structure": "a calculated one from the Alexandria database"}, "ground_state": {"method": "r²SCAN", "program": "dft", "energy_above_hull_meV_per_atom": 76, "magnetic_order": "none"}, "notes_on_the_results": {"notes": ["At Au2, a coarser mesh of k-points changes the gradient by 7%.", "At Au3, a coarser mesh of k-points changes the gradient by 7%.", "By Löwdin's projections in the DFT code, Au1's d orbitals hold 9.62 electrons, and dxy + dx²−y² − (dxz + dyz)/2 − dz² is 0.00, with z along the axis of Vzz; Au2's d orbitals hold 9.59 electrons, and dxy + dx²−y² − (dxz + dyz)/2 − dz² is 0.00, with z along the axis of Vzz; Au3's d orbitals hold 9.61 electrons, and dxy + dx²−y² − (dxz + dyz)/2 − dz² is +0.01, with z along the axis of Vzz. These counts move charge from anions to cations, so they compare only between sites with like neighbours, and to about 0.03 electron. A positive imbalance makes Vzz more positive, but uneven p orbitals, which aren't counted, often outweigh it.", "The gradient at Au1, Au2 and Au3 is less sure than the known error says. Those of linear gold(I) were 11 to 38% too small, and those of square-planar gold(III) up to 1.9 mm/s off, most of all where the measured one is near zero.", "At La1, La2 and Sn, a coarser mesh of k-points may change the gradient by up to a quarter, or by 0.04 × 10²¹ V/m² where it is small.", "Where the asymmetry is near 1, Vzz's sign and axis say little."]}, "run_times": {"this_property": ["r²SCAN single point with electric field gradients (12 atoms, 560 k-points): 3.8 min on 4 vCPUs (Intel Xeon).", "r²SCAN single point with electric field gradients on a coarser k-mesh as a check (12 atoms, 270 k-points): 62 s on 4 vCPUs (Intel Xeon).", "r²SCAN single point (12 atoms, 270 k-points): 20 s on 16 vCPUs (AMD EPYC).", "Together these used 25 vCPU-minutes."]}}